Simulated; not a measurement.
{"formula": "Hf2Si", "space_group": "I4/mcm", "property": "dilute substitutional solute", "of": {"solute": "P"}, "method": {"name": "r²SCAN supercell, relaxed in a fixed cell and corrected for its strain", "program": "dft", "known_error": "In pure non-magnetic metals, plain r²SCAN missed 22 measured heats of solution by 0.13 eV on average and up to 0.5, 32 changes of volume by 0.6 Å³ and up to 3.8, with transition metals' the worst, and 18 bindings with a vacancy by 0.07 eV and up to 0.2, and all three heats at saturation were 0.3 to 0.7 eV too high; no compound was checked."}, "notes": ["One atom of P took the place of one of Si or Hf in a supercell of 48 atoms that repeats every 10.3 Å, and the atoms were relaxed in the fixed cell. Each of two unlike sites was calculated.", "The values leave out spin–orbit coupling."], "caution": "Some of these results are doubtful; see the notes after them.", "structure": {"cell": {"a": 6.556, "c": 5.172}, "sites": [["Hf", "8h", 0.1568, 0.6568, 0], ["Si", "4a", 0, 0, 0.25]], "relaxed_in": "r²SCAN", "starting_structure": "a calculated one from the Materials Project"}, "values": {"replaces": "Si", "heat_of_solution_from_its_element_eV": -3.34, "chemical_potential_of_the_replaced_atom_for_that_heat_from_its_element_eV": -2.37, "heat_of_solution_at_saturation_eV": -0.06, "change_of_volume_Å3_per_solute_atom": -3.1}, "ground_state": {"method": "r²SCAN", "program": "dft", "energy_above_hull_meV_per_atom": 0, "magnetic_order": "none"}, "notes_on_the_results": {"notes": ["Its heat of solution on Si is −3.34 eV, counted from black P (space group Cmce; measured enthalpies usually start from red P or else from white P, which lies higher), so dissolving it gives off heat. That is for the growth of the host that favours the solute most, with a chemical potential, counted from the element at 0 K, of −2.37 eV for Si, in equilibrium with elemental Hf. The heat would be 1.81 eV on Hf, in the growth that favours each. So those differences needn't be site preferences. The P prefers the site of Si to that of Hf by 5.67 eV where the host is grown poorest in Si, and the site of Si to that of Hf by 4.11 eV where it is poorest in Hf. At saturation the heat on Si is −0.06 eV, with chemical potentials, counted from the elements at 0 K, of −2.74 eV for P and −1.82 eV for Si, in equilibrium with solid Hf₂P from the Materials Project. With little or no cost even then, it may dissolve far beyond the dilute limit, or form a compound that isn't listed.", "With the P on Si, relaxing moves the nearest atoms: 2 Si by 0.04 Å outwards; 8 Hf by 0.01 Å inwards. The P stays on the site, and as nearest neighbours has 2 Si at 2.63 Å and 8 Hf at 2.78 Å. By the cell's stress and the host's bulk modulus, each atom of P would shrink the crystal by 3.1 Å³, or 17% of a mean atom's volume. This state has no moments, and no run started with one on the solute.", "On Hf the P would change the volume by −0.8 Å³, ends 0.82 Å off the site, and has 4 Hf at 2.55 to 2.74 Å and 2 Si at 2.59 to 2.91 Å.", "No site between the atoms was calculated. Each cell was relaxed again after the P had been pushed 0.3 Å off its place, so that no symmetry could hold it. That lowered the cell's energy by 0.26 eV for the lone P on Hf, and the results above are for that form. A lower form may still have been missed. Zero-point motion and the entropy of vibrations are left out."]}, "run_times": {"this_property": ["Choice of a supercell: 3 s on 16 vCPUs (Intel Xeon).", "r²SCAN single point, 3 runs (6 atoms, 1,536 k-points): 17 to 24 s each on 4 vCPUs (AMD EPYC), summing to 64 s.", "r²SCAN single point, 3 runs (48 atoms, 192 k-points): 2.6 to 8.9 min each on 16 vCPUs (AMD EPYC), summing to 15 min.", "r²SCAN relaxation in a fixed cell, 7 runs (48 atoms, 3×3×3 k-mesh): from 42 s (4 steps) to 3.0 min (7 steps) on 16 vCPUs (AMD EPYC), summing to 11 min.", "Together these used 7.0 vCPU-hours.", "Its runs, timed or not, include those on the perfect crystal, but not any shared ones behind its elements' energies and its competing phases."]}}